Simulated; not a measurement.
{"fragment": "Al(CH3)F2", "formula": "AlCH3F2", "face": "D0₂₃-ZrAl₃(110)", "about": "Part of a network of reactions for the thermal atomic layer deposition of ZrAl3 on itself. The slab was cut from the crystal at rev-vdW-DF2's lattice (a = 4.007, c = 17.296 Å), and is 8.6 Å thick, with its lowest 57% of atoms held and Al outermost. In rev-vdW-DF2 it had the lowest surface energy of 26 endings of 5 low-index faces that aren't polar, each in its smallest cell, at chemical potentials midway between those of the film's equilibria with its two neighbouring solids. In rev-vdW-DF2's tests of this slab with Cl, CO and an adatom, a finer k-mesh than the energies' moved an energy of adsorption by up to 0.03 eV (1.9%), a wider cell (where the site was the same) by 0.01 eV (0.7%), and more held layers by 0.05 eV (3.6%), where the percentages are of those energies' mean size. The film is taken to be this form of the crystal, though it may grow in another, or be amorphous.", "method": "Plane-wave PAW DFT. rev-vdW-DF2 made the structures and vibrations, from starts that learned potentials proposed, and r²SCAN+rVV10, optB88-vdW and RPBE are single points on those structures. optB88-vdW is close kin to rev-vdW-DF2, so their agreement shows little, and RPBE has no dispersion, so it binds large fragments too weakly. A star marks what is adsorbed. Each fragment is alone in its cell on a clean face, where a film that grows is crowded and rough. Energies are electronic, with no zero-point energy unless they say so. The slab is Al66Zr18, with its lowest 48 atoms held, in a cell of 1.47 nm² by 25 Å, with a dipole correction. Its k-mesh is 2×2 shifted for structures and 3×3 shifted for energies, which are extrapolated from a Gaussian smearing of 0.2 eV. Each energy had a search for lower electronic states. rev-vdW-DF2's also tested for a magnet, and the other methods have spin only where it found one. Free molecules and solids were relaxed in rev-vdW-DF2 too, in cells and meshes of their own, and each method has one cutoff for them and the slab. Atoms count as bonded within 1.22 times the sum of their covalent radii plus 0.1 Å, and hollows of different stacking aren't told apart. Wavenumbers are with the slab held still, so by the reduced mass the stretch of a bond to one of its atoms is too low, by up to about half where that atom is much the lighter.", "search": "The learned potential PET-MAD relaxed 112 starts, which were made by docking it at random sites. It then tried 64 changes to the lowest. Another learned potential relaxed 144 more starts. DFT relaxed 3 of the proposed structures.", "known_errors": ["Against 9 binding energies of H, O and small molecules on Ru, Rh and Ir, derived from measurements, the mean absolute error was 0.33 eV (29% of the mean size) in rev-vdW-DF2, 0.49 (43%) in r²SCAN+rVV10, 0.33 (29%) in optB88-vdW and 0.29 (25%) in RPBE. In rev-vdW-DF2, all of them were too strong. RPBE's error is mostly that of NH₃ and two alkanes, which it binds too weakly or not at all. In rev-vdW-DF2, 7 differences between them of over 0.2 eV (0.61 on average) were 25% off, and 100% had the right sign. So rev-vdW-DF2 missed our pass mark (0.2 eV and 25%, with differences under 50% off and 85% right in sign). Trends between faces are barely tested. No measured case had a halogen, a precursor or a large ligand, or was on Mo or a compound.", "In all 26 whole reactions that were checked against tabulated enthalpies (of metal halides, carbonyls and RuO₄), all four methods put the way from the gaseous precursor to the film too far uphill, by a mean 1.6 to 1.9 eV a molecule (47% to 57% of the mean size). Their spread doesn't show this error, and how it's shared among the steps is unknown.", "A random 75 early fragments were searched again, about three times as hard and from another seed. In rev-vdW-DF2 that found a state over 0.1 eV lower (3% of a mean formation energy) in 6 of them, by at most 0.8 eV. The larger ones among them had had about 50 to 65 starts on PET-MAD, where later ones have 112."], "first_starts_that_became_something_else_on_PET-MAD": {"AlF2* + CH3*": 3, "Al(CH3)F* + F*": 2}, "adsorption_energy_eV": {"reaction": "Al(CH3)F2(g) → Al(CH3)F2*", "rev-vdW-DF2": -1.99, "r²SCAN+rVV10": -2.26, "optB88-vdW": -2.01, "RPBE": -1.36, "range": "0.90 eV, 47% of their mean size (0.27 eV without RPBE)", "signs": "agree"}, "formation_energy_eV": {"reaction": "Al(solid) + CH4(g) + 2 HF(g) → Al(CH3)F2* + 1.5 H2(g)", "rev-vdW-DF2": -4.05, "r²SCAN+rVV10": -4.29, "optB88-vdW": -4.36, "RPBE": -3.24, "range": "1.12 eV, 28% of their mean size (0.31 eV without RPBE)", "signs": "agree"}, "desorption": {"about": "Whole, by detailed balance with an ideal gas, assuming that every collision sticks with no barrier, on 15 sites a nm². It may react sooner. The adsorbate's atoms vibrate harmonically on a rigid slab, with imaginary modes and those under 50 cm⁻¹ raised to that, which understates the entropy of what is loosely bound.", "°C": [200, 300, 400], "rev-vdW-DF2_zero_point_change_on_adsorbing_eV": 0.01, "free_energy_of_adsorption_at_10_Pa_eV": {"rev-vdW-DF2": [-0.65, -0.38, -0.12], "r²SCAN+rVV10": [-0.92, -0.65, -0.39], "optB88-vdW": [-0.67, -0.4, -0.13], "RPBE": [-0.02, 0.25, 0.51]}, "log10_rate_constant_per_s": {"rev-vdW-DF2": [-3.0, 0.5, 3.0], "r²SCAN+rVV10": [-5.9, -1.8, 1.0], "optB88-vdW": [-3.2, 0.4, 2.9], "RPBE": [3.7, 6.1, 7.7], "range": [9.6, 7.9, 6.7], "range_without_RPBE": [2.9, 2.3, 2.0]}}, "in_rev-vdW-DF2": {"bonded": "Al to 2 Al and 1 Zr; F to 1 Al (×2)", "bonds_to_the_slab_Å": {"Al1–Al(s)": [2.85, 2.85], "Al1–Zr(s)": [2.98], "F6–Al(s)": [1.87], "F7–Al(s)": [1.87]}, "own_bonds_Å": {"Al1–C2": 1.96, "C2–H3": 1.1, "C2–H4": 1.1, "C2–H5": 1.1, "Al1–F6": 1.86, "Al1–F7": 1.86}, "bader_charge_e": -1.05, "bader_charges_e": {"Al1": 1.6, "C2": -0.71, "H3": 0.01, "H4": -0.01, "H5": -0.01, "F6": -0.96, "F7": -0.96}, "work_function_eV": {"clean": 4.21, "with_it": 4.39}, "d_band_centre_of_the_bonded_atoms_when_clean_eV": 1.24, "largest_move_of_a_slab_atom_Å": 0.16, "wavenumbers_cm-1": "78 91 105 115 126 164 180 226 331 377 435 437 630 643 648 1182 1394 1397 2922 2995 2998", "poses_and_their_eV_above_it_on_the_structures_mesh": [["Al to 4 Al and 1 Zr; F to 1 Al (×2)", 0.0], ["Al to 2 Al and 1 Zr; F to 1 Al (×2)", 0.0], ["Al to 2 Al and 1 Zr; F to 1 Al (×2)", 0.05]], "structure_Å": "Al1 0.00 0.00 1.45; C2 -0.70 0.69 3.15; H3 -0.22 0.18 3.99; H4 -1.79 0.53 3.24; H5 -0.52 1.77 3.26; F6 0.01 -1.86 1.60; F7 1.86 0.03 1.60; Zr(s) -0.35 0.34 -1.48; Al(s) 2.32 -0.14 -0.20; Al(s) 0.18 -2.32 -0.20"}, "run_times": ["a search for a fragment's poses with the learned potential PET-MAD (91 atoms): 762 s on 16 vCPUs (Intel Xeon).", "relaxations with a learned potential, and not DFT (91 atoms): 27 s on one shared H100.", "rev-vdW-DF2 relaxation of a slab, 4 runs (84 to 91 atoms): 34 to 308 s each on 16 vCPUs (AMD EPYC, Intel Xeon).", "rev-vdW-DF2 single point on a slab, with a search for lower electronic states, 4 runs (84 to 91 atoms): 63 to 442 s each on 16 vCPUs (AMD EPYC, Intel Xeon).", "r²SCAN+rVV10 single point on a slab, with a search for lower electronic states, 2 runs (84 to 91 atoms): 99 to 150 s each on 16 vCPUs (AMD EPYC, Intel Xeon).", "optB88-vdW single point on a slab, with a search for lower electronic states, 2 runs (84 to 91 atoms): 56 to 92 s each on 16 vCPUs (AMD EPYC, Intel Xeon).", "RPBE single point on a slab, with a search for lower electronic states, 2 runs (84 to 91 atoms): 31 to 35 s each on 16 vCPUs (AMD EPYC).", "rev-vdW-DF2 force constants of an adsorbate by finite differences in the DFT code, 2 runs (91 atoms): 278 to 483 s each on 16 vCPUs (AMD EPYC, Intel Xeon)."]}